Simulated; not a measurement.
{"material": "amorphous Y₀.₆Ga₀.₄O₁.₅ on monolayer MoTe₂", "family": "amorphous insulators on monolayer channels", "design": {"channel": "MoTe2", "host": "Y", "guest": "Ga", "share": 0.4, "nitrogen": 0}, "what": "one periodic stack of amorphous Y₀.₆Ga₀.₄O₁.₅ and monolayer MoTe₂, with two interfaces", "formula": "Ga23Mo12Y35H8O91Te24", "method": "A stack is periodic, with one perfect trigonal prismatic sheet of 12 formula units between the two faces of a film of the insulator. The film was melted and quenched alone by the learned potential PET-MAD, with every mass set to 25 u, and four hydrogens on each face, which extra anions balance (two H₂O in an oxide). Restraints kept it within 21 Å, the anions apart, and each hydrogen on an anion near its face. That potential, with D3's dispersion, laid the sheet on the film and set the stack's height. Then r²SCAN+rVV10 relaxed its atoms for up to about eight steps at Γ, and r²SCAN at one other k-point lined up the sheet and the film's middle by the potentials at their atoms. The insulator's edges are medians over 6 cells of the glass alone, which PET-MAD quenched and r²SCAN relaxed. They are from PBE0 with 1/ε∞ of exact exchange, in one snapshot of PET-MAD's zero-point and 300 K vibrations. The sheet is cut from the 2H crystal, as r²SCAN+rVV10 relaxes that. Its edges are the free sheet's in HSE06, each moved as spin–orbit coupling moves r²SCAN's. The code is our DFT code, but for the crystal, the spin–orbit shifts and the glass's ε∞, which are VASP's.", "check_against_measurements": {"summary": "This method failed its check, against 20 barriers for holes by photoemission on MoS₂ and WS₂ of one or more layers. A change of insulator was 1.31 eV off (root mean square), where 0.5 was allowed and predicting no change gives 1.28. The values were 1.0 eV off, and the worst, one each of TiO₂ and ZnO, 2.5 eV. Three changes of channel on silica were 0.95 eV off, against 0.57. Six conduction edges by internal photoemission were from 0.4 eV too low to 1.4 eV too high. These figures are from before hydrogen was tethered to the anions in the melt. The channel's gap, which the barrier for electrons subtracts, is unchecked, as are the density, the permittivity and the bonds.", "properties": {}}, "caveats": ["The barriers rest on the dipoles of the film's faces, which the potential and the assumed amount of hydrogen set, and the standard errors leave that out. The potential feels no long-range field, and nothing keeps a film unpolarised. So a stack's barriers are for the film's middle, between faces whose own can differ by 2 eV. An insulator that is grown on a sheet may meet it quite differently, and its screening of the sheet's gap isn't included.", "A stack has a gap if r²SCAN gives it over 0.3 eV at its one k-point. The others are averaged in, and the mean is unsound if they are the majority.", "By our own rule, a cell is partly crystallised if its cations' strongest Bragg peak is over half a perfect crystal's. Glassy ones have 0.15 to 0.4 of it, and some lie between.", "The hybrid's gaps of these glasses can miss those of real films by about 2 eV either way. Silica's is 9.9 eV against a measured 8.9 (Afanas'ev and Stesmans, 2000).", "The quick quench leaves defects in some films, such as molecules of water, or silicon with under four anions."], "this_stack": {"electron_barrier_ev": 2.454, "hole_barrier_ev": 1.654, "r2scan_gap_at_one_k_point_ev": 1.51}, "mean_of_all_stacks": {"electron_barrier_ev": 1.876, "hole_barrier_ev": 2.233, "percent_with_a_gap": 100.0}, "partly_crystallised": false, "strongest_bragg_peak_of_the_cations": 0.164, "closest_pair_across_without_hydrogen": {"atoms": "Te–O", "angstrom": 3.04}, "hydrogens_on_no_anion": 0, "oxygens_with_two_or_more_hydrogens": 0, "quench_ps": 15.6, "structure_from_learned_potential": {"lattice_angstrom": [[12.271, 0.0, 0.0], [-6.135, 10.627, 0.0], [0.0, 0.0, 26.462]], "sites_fractional": [["Mo", 0.1698, 0.674, 0.0775], ["Te", 0.8391, 0.3423, 0.0081], ["Te", 0.8366, 0.3411, 0.1427], ["Mo", 0.3365, 0.0085, 0.076], ["Te", 0.006, 0.6759, 0.0087], ["Te", 0.0027, 0.6743, 0.1452], ["Mo", 0.1715, 0.1757, 0.0766], ["Te", 0.8387, 0.8427, 0.0081], ["Te", 0.8377, 0.8423, 0.1438], ["Mo", 0.3364, 0.5073, 0.0768], ["Te", 0.0047, 0.1753, 0.0086], ["Te", 0.0038, 0.1741, 0.1443], ["Mo", 0.5047, 0.8448, 0.0759], ["Te", 0.1712, 0.5087, 0.009], ["Te", 0.1714, 0.5077, 0.1458], ["Mo", 0.5022, 0.3421, 0.0752], ["Te", 0.17, 0.0084, 0.0085], ["Te", 0.1707, 0.0089, 0.1446], ["Mo", 0.6721, 0.677, 0.0759], ["Te", 0.3361, 0.3417, 0.0076], ["Te", 0.3384, 0.342, 0.1445], ["Mo", 0.8371, 0.0085, 0.0759], ["Te", 0.5028, 0.6763, 0.0097], ["Te", 0.5054, 0.6777, 0.1424], ["Mo", 0.6709, 0.1751, 0.0749], ["Te", 0.3357, 0.8406, 0.0085], ["Te", 0.3382, 0.8436, 0.1436], ["Mo", 0.8392, 0.5098, 0.076], ["Te", 0.5025, 0.1729, 0.0081], ["Te", 0.5049, 0.1776, 0.1418], ["Mo", 0.0045, 0.8414, 0.0766], ["Te", 0.6713, 0.5093, 0.0089], ["Te", 0.6702, 0.5084, 0.1434], ["Mo", 0.0054, 0.3422, 0.0766], ["Te", 0.6709, 0.0082, 0.0074], ["Te", 0.6708, 0.0107, 0.1431], ["O", 0.5367, 0.6141, 0.8893], ["O", 0.7789, 0.6675, 0.4251], ["Y", 0.6063, 0.963, 0.7948], ["Ga", 0.0855, 0.1804, 0.3384], ["O", 0.1808, 0.0155, 0.5554], ["O", 0.4799, 0.1112, 0.2676], ["Ga", 0.4739, 0.6442, 0.5147], ["Ga", 0.7723, 0.3048, 0.5548], ["Ga", 0.9182, 0.8691, 0.6602], ["Y", 0.7178, 0.5838, 0.5789], ["Y", 0.5958, 0.0695, 0.659], ["O", 0.755, 0.7374, 0.6427], ["O", 0.7829, 0.5305, 0.3267], ["Ga", 0.3716, 0.1701, 0.4383], ["O", 0.6217, 0.7938, 0.3374], ["O", 0.7206, 0.4512, 0.7504], ["O", 0.2913, 0.7883, 0.6475], ["O", 0.734, 0.9096, 0.2539], ["O", 0.9031, 0.9592, 0.7138], ["O", 0.3906, 0.6636, 0.7509], ["O", 0.7216, 0.3819, 0.8556], ["Y", 0.0162, 0.3895, 0.4972], ["O", 0.6107, 0.113, 0.8436], ["Y", 0.9029, 0.5973, 0.4512], ["O", 0.5122, 0.2349, 0.7958], ["O", 0.931, 0.1622, 0.32], ["O", 0.7471, 0.2766, 0.3681], ["Y", 0.9281, 0.1294, 0.5795], ["Y", 0.5187, 0.9674, 0.5109], ["Ga", 0.4986, 0.4833, 0.2951], ["O", 0.8634, 0.4094, 0.2652], ["O", 0.4931, 0.2806, 0.9068], ["Y", 0.4894, 0.2866, 0.6288], ["O", 0.2009, 0.0168, 0.4288], ["O", 0.5056, 0.7362, 0.6475], ["O", 0.0543, 0.2297, 0.6442], ["O", 0.2075, 0.5402, 0.4755], ["Y", 0.1685, 0.6307, 0.4102], ["O", 0.4461, 0.5118, 0.4731], ["O", 0.5414, 0.3254, 0.4507], ["O", 0.8088, 0.632, 0.8675], ["O", 0.2823, 0.467, 0.6647], ["Ga", 0.3688, 0.9589, 0.377], ["O", 0.1368, 0.3075, 0.3883], ["O", 0.9156, 0.3443, 0.6905], ["O", 0.8066, 0.6927, 0.7387], ["O", 0.0353, 0.705, 0.3804], ["Y", 0.35, 0.1727, 0.3177], ["O", 0.7621, 0.9808, 0.5256], ["O", 0.1294, 0.571, 0.709], ["Y", 0.7736, 0.8041, 0.4774], ["Y", 0.2939, 0.7628, 0.7282], ["O", 0.921, 0.3032, 0.5717], ["Y", 0.8209, 0.9487, 0.3387], ["Ga", 0.5465, 0.2105, 0.8624], ["O", 0.0867, 0.3101, 0.7446], ["O", 0.9208, 0.2013, 0.4505], ["Y", 0.9098, 0.1499, 0.708], ["O", 0.8738, 0.5571, 0.6149], ["Ga", 0.0361, 0.4289, 0.747], ["O", 0.0943, 0.6858, 0.4856], ["O", 0.0039, 0.0347, 0.3825], ["O", 0.0787, 0.5001, 0.336], ["O", 0.9703, 0.4595, 0.4297], ["Y", 0.096, 0.4383, 0.6399], ["Y", 0.5218, 0.6523, 0.8045], ["O", 0.3196, 0.8298, 0.5422], ["O", 0.634, 0.7, 0.5444], ["O", 0.3357, 0.6281, 0.3732], ["O", 0.24, 0.8983, 0.753], ["Ga", 0.7708, 0.0533, 0.4613], ["O", 0.3114, 0.2399, 0.4939], ["Y", 0.6821, 0.8596, 0.6021], ["O", 0.2569, 0.9517, 0.3258], ["Y", 0.5176, 0.8218, 0.3968], ["Ga", 0.4758, 0.387, 0.4966], ["Ga", 0.5442, 0.3857, 0.7607], ["O", 0.7723, 0.0503, 0.6423], ["O", 0.1804, 0.7061, 0.2729], ["Y", 0.3973, 0.0996, 0.7346], ["Ga", 0.4188, 0.6022, 0.6909], ["Ga", 0.2304, 0.656, 0.5258], ["O", 0.4563, 0.1323, 0.3813], ["O", 0.1558, 0.1071, 0.3017], ["O", 0.4087, 0.0777, 0.6491], ["O", 0.8588, 0.463, 0.5201], ["O", 0.5093, 0.7849, 0.4789], ["Y", 0.1, 0.1368, 0.4506], ["Y", 0.2218, 0.9015, 0.4899], ["O", 0.0948, 0.212, 0.5297], ["O", 0.9854, 0.8483, 0.7932], ["O", 0.5634, 0.547, 0.3576], ["Ga", 0.1094, 0.9314, 0.7446], ["Y", 0.2277, 0.2725, 0.692], ["O", 0.5366, 0.5758, 0.7243], ["O", 0.0994, 0.553, 0.5703], ["Y", 0.0731, 0.9062, 0.3613], ["O", 0.4241, 0.7454, 0.2545], ["O", 0.8667, 0.7031, 0.5232], ["Ga", 0.9846, 0.6134, 0.562], ["Y", 0.3547, 0.4516, 0.3927], ["O", 0.5113, 0.3455, 0.2817], ["O", 0.0759, 0.7885, 0.5707], ["Y", 0.9906, 0.6018, 0.3062], ["Ga", 0.8419, 0.847, 0.7679], ["Ga", 0.4013, 0.7738, 0.6058], ["Y", 0.2234, 0.9159, 0.624], ["O", 0.9241, 0.9371, 0.5964], ["Ga", 0.5777, 0.7744, 0.2721], ["O", 0.4197, 0.0673, 0.482], ["O", 0.9328, 0.455, 0.7897], ["Ga", 0.9976, 0.8792, 0.5478], ["O", 0.6267, 0.2262, 0.7078], ["O", 0.2959, 0.243, 0.6157], ["Y", 0.7308, 0.2741, 0.7811], ["Y", 0.3563, 0.8854, 0.2695], ["O", 0.4692, 0.7947, 0.8406], ["O", 0.3364, 0.4488, 0.303], ["O", 0.4308, 0.3034, 0.7095], ["Ga", 0.7411, 0.6422, 0.3574], ["O", 0.3269, 0.2578, 0.3892], ["Y", 0.6259, 0.2096, 0.4346], ["O", 0.4909, 0.9592, 0.7307], ["Y", 0.6809, 0.3343, 0.3051], ["O", 0.6436, 0.4782, 0.6528], ["O", 0.5826, 0.6246, 0.2502], ["Ga", 0.2212, 0.1844, 0.5555], ["O", 0.3144, 0.8388, 0.4263], ["O", 0.4587, 0.9088, 0.3371], ["O", 0.5481, 0.4099, 0.5577], ["O", 0.9762, 0.9432, 0.4875], ["O", 0.3573, 0.6369, 0.5619], ["O", 0.7694, 0.1239, 0.7628], ["O", 0.207, 0.0996, 0.732], ["O", 0.6137, 0.0215, 0.4345], ["O", 0.0616, 0.8678, 0.6766], ["Y", 0.6049, 0.478, 0.8871], ["O", 0.5428, 0.9309, 0.5919], ["O", 0.6933, 0.18, 0.5086], ["O", 0.5395, 0.479, 0.8134], ["O", 0.87, 0.7979, 0.3304], ["O", 0.6987, 0.8349, 0.7933], ["O", 0.67, 0.2669, 0.61], ["Y", 0.2637, 0.5804, 0.2956], ["O", 0.7519, 0.9204, 0.4187], ["Y", 0.8762, 0.6042, 0.7932], ["Y", 0.7811, 0.4084, 0.6709], ["Ga", 0.6809, 0.6135, 0.6931], ["Y", 0.9436, 0.3121, 0.3723], ["H", 0.7403, 0.968, 0.2282], ["H", 0.4863, 0.1497, 0.2351], ["H", 0.8963, 0.3613, 0.2495], ["H", 0.6662, 0.6444, 0.2404], ["H", 0.437, 0.7936, 0.8737], ["H", 0.8432, 0.7185, 0.8774], ["H", 0.7827, 0.3867, 0.8797], ["H", 0.5388, 0.6722, 0.9141]]}, "structure_after_r2scan": {"lattice_angstrom": [[12.271, 0.0, 0.0], [-6.135, 10.627, 0.0], [0.0, 0.0, 26.462]], "sites_fractional": [["Mo", 0.2556, 0.7446, 0.0738], ["Te", 0.9216, 0.413, 0.0053], ["Te", 0.9254, 0.4153, 0.1419], ["Mo", 0.4188, 0.0791, 0.0734], ["Te", 0.0883, 0.7463, 0.0063], ["Te", 0.0872, 0.7465, 0.1408], ["Mo", 0.2573, 0.2452, 0.0731], ["Te", 0.9219, 0.9134, 0.0053], ["Te", 0.9229, 0.9135, 0.1426], ["Mo", 0.4193, 0.5781, 0.074], ["Te", 0.0879, 0.245, 0.0061], ["Te", 0.0896, 0.2468, 0.1406], ["Mo", 0.5888, 0.9183, 0.0743], ["Te", 0.2562, 0.5802, 0.0048], ["Te", 0.254, 0.5781, 0.1424], ["Mo", 0.5885, 0.4155, 0.0744], ["Te", 0.2553, 0.0796, 0.004], ["Te", 0.2542, 0.0799, 0.1422], ["Mo", 0.758, 0.7475, 0.074], ["Te", 0.4224, 0.4137, 0.0058], ["Te", 0.4205, 0.4125, 0.1425], ["Mo", 0.9197, 0.0774, 0.0739], ["Te", 0.5891, 0.7499, 0.0081], ["Te", 0.5881, 0.748, 0.1402], ["Mo", 0.7594, 0.2476, 0.0748], ["Te", 0.4212, 0.9137, 0.0055], ["Te", 0.4194, 0.9135, 0.1414], ["Mo", 0.9193, 0.5779, 0.0735], ["Te", 0.5912, 0.247, 0.0075], ["Te", 0.5892, 0.2473, 0.141], ["Mo", 0.0889, 0.9157, 0.0734], ["Te", 0.7537, 0.5797, 0.0057], ["Te", 0.7556, 0.5805, 0.1426], ["Mo", 0.0897, 0.4152, 0.0729], ["Te", 0.7556, 0.0814, 0.0057], ["Te", 0.7569, 0.0815, 0.1425], ["O", 0.5226, 0.5968, 0.8932], ["O", 0.7628, 0.654, 0.4257], ["Y", 0.5832, 0.9394, 0.7928], ["Ga", 0.0679, 0.1667, 0.3396], ["O", 0.1627, 0.9968, 0.5543], ["O", 0.4318, 0.0821, 0.2577], ["Ga", 0.4522, 0.629, 0.5149], ["Ga", 0.7559, 0.2903, 0.5567], ["Ga", 0.8994, 0.8503, 0.6598], ["Y", 0.6956, 0.5662, 0.5796], ["Y", 0.5787, 0.0544, 0.6596], ["O", 0.7342, 0.7193, 0.6429], ["O", 0.7694, 0.5228, 0.3272], ["Ga", 0.3565, 0.1602, 0.4353], ["O", 0.6043, 0.7812, 0.3368], ["O", 0.6914, 0.4328, 0.7538], ["O", 0.2714, 0.7682, 0.648], ["O", 0.718, 0.8962, 0.2524], ["O", 0.882, 0.9405, 0.7132], ["O", 0.3803, 0.6566, 0.7526], ["O", 0.6891, 0.3513, 0.8595], ["Y", 0.0019, 0.3781, 0.4986], ["O", 0.5818, 0.0861, 0.842], ["Y", 0.8891, 0.5866, 0.4527], ["O", 0.4867, 0.2147, 0.7971], ["O", 0.9137, 0.1505, 0.3211], ["O", 0.7338, 0.267, 0.3716], ["Y", 0.909, 0.1132, 0.5797], ["Y", 0.5001, 0.9516, 0.5116], ["Ga", 0.4825, 0.4688, 0.2952], ["O", 0.8426, 0.3932, 0.2675], ["O", 0.4599, 0.2446, 0.9097], ["Y", 0.4691, 0.2681, 0.629], ["O", 0.1866, 0.0078, 0.4267], ["O", 0.4904, 0.718, 0.6496], ["O", 0.0352, 0.2129, 0.6447], ["O", 0.1917, 0.5309, 0.4775], ["Y", 0.1546, 0.6199, 0.4114], ["O", 0.4251, 0.4957, 0.4737], ["O", 0.5241, 0.3136, 0.4501], ["O", 0.7697, 0.6027, 0.8646], ["O", 0.2648, 0.4503, 0.6673], ["Ga", 0.3554, 0.9485, 0.376], ["O", 0.121, 0.293, 0.3898], ["O", 0.8966, 0.3276, 0.689], ["O", 0.7891, 0.6746, 0.737], ["O", 0.0197, 0.6928, 0.381], ["Y", 0.33, 0.1555, 0.3146], ["O", 0.7449, 0.9646, 0.5256], ["O", 0.1108, 0.5519, 0.7108], ["Y", 0.7545, 0.7883, 0.4784], ["Y", 0.2724, 0.7443, 0.7287], ["O", 0.9053, 0.289, 0.5722], ["Y", 0.8036, 0.9366, 0.3384], ["Ga", 0.5148, 0.18, 0.863], ["O", 0.0627, 0.2902, 0.7456], ["O", 0.9031, 0.1875, 0.4517], ["Y", 0.8888, 0.1317, 0.7082], ["O", 0.8505, 0.5392, 0.6179], ["Ga", 0.0108, 0.408, 0.7469], ["O", 0.0825, 0.6781, 0.485], ["O", 0.985, 0.0207, 0.3832], ["O", 0.0646, 0.487, 0.3377], ["O", 0.9564, 0.4489, 0.4315], ["Y", 0.0781, 0.4209, 0.6408], ["Y", 0.5022, 0.6333, 0.8079], ["O", 0.2998, 0.8233, 0.5431], ["O", 0.6123, 0.6828, 0.5447], ["O", 0.3212, 0.615, 0.3741], ["O", 0.22, 0.8799, 0.7536], ["Ga", 0.7539, 0.0374, 0.4613], ["O", 0.2923, 0.2239, 0.4929], ["Y", 0.665, 0.8432, 0.6024], ["O", 0.2392, 0.936, 0.3258], ["Y", 0.5005, 0.809, 0.3969], ["Ga", 0.4561, 0.371, 0.4969], ["Ga", 0.5154, 0.3671, 0.7622], ["O", 0.7541, 0.0344, 0.6421], ["O", 0.1618, 0.6885, 0.2723], ["Y", 0.3763, 0.0807, 0.7343], ["Ga", 0.4017, 0.5852, 0.6938], ["Ga", 0.211, 0.6486, 0.5272], ["O", 0.4448, 0.1226, 0.3786], ["O", 0.1344, 0.0902, 0.3024], ["O", 0.3902, 0.0598, 0.6486], ["O", 0.8427, 0.4496, 0.5219], ["O", 0.4904, 0.7707, 0.4791], ["Y", 0.0802, 0.1201, 0.4516], ["Y", 0.2071, 0.8931, 0.4879], ["O", 0.076, 0.1924, 0.5306], ["O", 0.9646, 0.8277, 0.793], ["O", 0.5479, 0.5336, 0.3577], ["Ga", 0.0894, 0.9124, 0.7443], ["Y", 0.2065, 0.2524, 0.6925], ["O", 0.517, 0.5539, 0.7278], ["O", 0.0815, 0.5395, 0.5715], ["Y", 0.0563, 0.8941, 0.3608], ["O", 0.4079, 0.7303, 0.253], ["O", 0.8439, 0.686, 0.5241], ["Ga", 0.9622, 0.5934, 0.566], ["Y", 0.3385, 0.4371, 0.3931], ["O", 0.4959, 0.3309, 0.282], ["O", 0.0511, 0.7674, 0.573], ["Y", 0.9755, 0.587, 0.3081], ["Ga", 0.8225, 0.8278, 0.7671], ["Ga", 0.3864, 0.7562, 0.6091], ["Y", 0.207, 0.8969, 0.622], ["O", 0.9041, 0.9194, 0.5961], ["Ga", 0.5617, 0.7605, 0.2711], ["O", 0.4054, 0.0567, 0.4799], ["O", 0.9035, 0.4334, 0.7878], ["Ga", 0.9777, 0.8596, 0.5479], ["O", 0.6037, 0.2088, 0.7091], ["O", 0.2754, 0.2233, 0.6159], ["Y", 0.7018, 0.2516, 0.783], ["Y", 0.3364, 0.8686, 0.2686], ["O", 0.455, 0.7766, 0.8439], ["O", 0.3208, 0.4358, 0.3029], ["O", 0.4079, 0.2832, 0.7097], ["Ga", 0.7249, 0.6324, 0.3583], ["O", 0.3153, 0.2476, 0.3857], ["Y", 0.6087, 0.1959, 0.4373], ["O", 0.4688, 0.9413, 0.7297], ["Y", 0.6657, 0.328, 0.3105], ["O", 0.6207, 0.4595, 0.6534], ["O", 0.5698, 0.6108, 0.2501], ["Ga", 0.2036, 0.1662, 0.5553], ["O", 0.3022, 0.8287, 0.4255], ["O", 0.4426, 0.8953, 0.3357], ["O", 0.5278, 0.3912, 0.558], ["O", 0.9602, 0.9237, 0.4867], ["O", 0.3383, 0.6263, 0.5625], ["O", 0.7446, 0.1044, 0.7617], ["O", 0.186, 0.0809, 0.7328], ["O", 0.5974, 0.0082, 0.4353], ["O", 0.044, 0.8513, 0.6761], ["Y", 0.5684, 0.4443, 0.8881], ["O", 0.5245, 0.9124, 0.5928], ["O", 0.6724, 0.1644, 0.5113], ["O", 0.4955, 0.4471, 0.8169], ["O", 0.8524, 0.7864, 0.3304], ["O", 0.6801, 0.8137, 0.794], ["O", 0.6541, 0.2523, 0.6122], ["Y", 0.2495, 0.5676, 0.2971], ["O", 0.7341, 0.9041, 0.4187], ["Y", 0.8525, 0.5858, 0.7933], ["Y", 0.7588, 0.3912, 0.674], ["Ga", 0.6593, 0.5953, 0.6933], ["Y", 0.9285, 0.2997, 0.3746], ["H", 0.7232, 0.9602, 0.2298], ["H", 0.4649, 0.1382, 0.2293], ["H", 0.876, 0.3418, 0.2553], ["H", 0.6567, 0.6334, 0.245], ["H", 0.4363, 0.784, 0.8784], ["H", 0.7909, 0.687, 0.8739], ["H", 0.7508, 0.3579, 0.8837], ["H", 0.537, 0.6628, 0.9165]]}, "definitions": "The barrier for holes is the channel's valence edge less the insulator's, and that for electrons is the insulator's conduction edge less the channel's. By our own rule, the glass's valence edge passes over one filled level for every 20 anions, which in oxides usually puts it 0.2 to 0.7 eV under the highest, and with nitrogen can put it further. Its conduction edge passes over up to as many empty levels that are spread over fewer than ten atoms.", "run_times": ["r²SCAN and HSE06 on the channel in our DFT code, 2 runs (3 to 12 atoms): 17 to 235 s each on 16 vCPUs (AMD EPYC, Intel Xeon).", "melt, quench and vibrations of the glass with PET-MAD, 6 runs (105 atoms): 2,072 to 2,583 s each on 4 vCPUs (AMD EPYC).", "r²SCAN relaxation of the glass in our DFT code, 6 runs (105 atoms): 153 to 570 s each on 16 vCPUs (AMD EPYC, Intel Xeon).", "levels of the glass in our DFT code, once with HSE06 and twice with dielectric-dependent PBE0, 6 runs (105 atoms): 259 to 563 s each on 16 vCPUs (AMD EPYC, Intel Xeon).", "melt and quench of the film with PET-MAD, 16 runs (157 atoms): 2,466 to 3,402 s each on 4 vCPUs (AMD EPYC).", "relaxation of the sheet on the film with PET-MAD and D3, 16 runs (193 atoms): 459 to 888 s each on 4 vCPUs (AMD EPYC, Intel Xeon).", "r²SCAN+rVV10 relaxation of the stack in our DFT code, 15 runs (193 atoms): 101 to 223 s each on 16 vCPUs (AMD EPYC, Intel Xeon).", "r²SCAN+rVV10 relaxation of the stack in our DFT code, with no result as it stopped with an error, 2 runs: 400 to 484 s each on 16 vCPUs (AMD EPYC)."]}